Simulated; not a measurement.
{"formula": "Y6RhAg5", "space_group": "Cmmm", "property": "optical response and colour of a metal", "method": {"name": "r²SCAN", "program": "dft", "known_error": "In our tests on 21 metals, its reflectance near 633 nm missed the measured one by 4 percentage points in the median, but by 19 to 28 in copper, TiN and AuAl₂, and in an earlier test by 38 in VN."}, "notes": ["The spectrum is that of independent particles, without local fields or spin–orbit coupling. The free electrons' damping isn't calculated, but taken as 0.1 eV. The transitions between bands are smeared by 0.1 eV, and their lifetimes, which would smooth peaks and dips, are left out.", "A reflectance is a flat surface's at normal incidence, and the colour is that of its mirror reflection in daylight. They and ε are means over polarisations. The film is free-standing and has that mean ε, and the sunlight is AM1.5G. The sphere is far smaller than the wavelength, and a value for a range is a mean over photon energy.", "r²SCAN puts the filled d bands of Ag too high, so any transitions from them begin too low, in a true metal by some tenths of an eV.", "The lowest plasmon is taken as the first energy at which ε₁ rises through zero with an ε₂ under 2, or under 5 if that zero is sharp. The strongest peak of energy loss can lie far higher. Over 8 eV ε₁ often grazes zero, so the plasmon can be many eV wide, and another zero could have counted. Its energy hasn't been tested against measurement."], "structure": {"cell": {"a": 5.063, "b": 15.196, "c": 7.217}, "sites": [["Y", "4k", 0, 0, 0.2379], ["Y", "8n", 0, 0.3397, 0.2444], ["Rh", "2b", 0.5, 0, 0], ["Ag", "2c", 0.5, 0, 0.5], ["Ag", "4i", 0, 0.1732, 0], ["Ag", "4j", 0, 0.1671, 0.5]], "relaxed_in": "r²SCAN", "starting_structure": "a calculated one from the Alexandria database"}, "values": {"unscreened_plasma_energy_of_free_electrons_eV": 4.26, "least_unscreened_plasma_energy_over_polarisations_eV": 3.91, "polarisation_of_plasmon_and_onset": "along c", "lowest_plasmon_eV": 11.51, "interband_onset_eV": null, "reflectance_percent": {"450 nm": 34, "550 nm": 40, "633 nm": 50, "650 nm": 52}, "permittivity_at_633_nm": {"ε1": -3.5, "ε2": 7.2}, "interband_ε2": {"0.5 eV": 70, "0.75 eV": 37, "1 eV": 19, "1.25 eV": 12, "1.5 eV": 7.4, "2 eV": 6.9, "3 eV": 6.9, "5 eV": 7.3}, "plasmonic_quality_−ε1/ε2_at_633_nm": 0.49, "colour_CIELAB": {"L*": 70, "a*": 6, "b*": 8, "C*": 10}, "sunlight_absorbed_by_an_opaque_piece_percent": 39, "daylight_through_a_10_nm_film_percent": 51, "width_of_hyperbolic_range_eV": 0.0, "absorption_of_a_small_sphere_in_water_um2_per_um3": {"400 to 700 nm": 31, "700 to 1350 nm": 8.0}, "mean_interband_ε2_from_800_to_2500_nm": 25}, "ground_state": {"method": "r²SCAN", "program": "dft", "energy_above_hull_meV_per_atom": 4, "magnetic_order": "none"}, "notes_on_the_results": {"notes": ["The free electrons' plasma energy is 4.26 eV (4.2 along a, 3.9 along b and 4.6 along c). The plasmon is given for light polarised along c, where the crystal conducts best. That polarisation's ε₁ first rises through zero at 2.62 eV, but with an ε₂ of 7.0 that is too damped to count as a plasmon. The lowest zero that is sharp, or has little loss, is the plasmon at 11.51 eV.", "Up to 8 eV, the mean ε₂ of the transitions between bands has a local peak of 8.1 at 4.6 eV. For light polarised along c, the ε₂ of the transitions between bands is already over 1 at 0.3 eV, the lowest energy that is looked at, so no onset is given. A clear window, in which it stays under 1 just above the plasmon, is looked for only where the plasmon lies under 5 eV.", "At 633 nm, depending on the polarisation, it reflects 51% along a, 52% along b and 48% along c, a contrast of 3 points by the unrounded values.", "The absorption of a small sphere of it in water has no strong, clear peak between 0.5 and 5 eV, but rises to 63 μm² per μm³ by 5 eV. The sphere's plasmon needs ε₁ near −3.5 and a small ε₂.", "From 5.67 eV to 5.99 eV, ε₁ is negative for one polarisation and positive for another, and that is the widest of several such stretches. But to count as hyperbolic it has to be larger in size than ε₂ in both, and no such range is 0.05 eV wide. Within that stretch it comes nearest at 5.76 eV, where ε is −0.25 + 5.5i along a, −0.13 + 5.7i along b and 0.28 + 5.7i along c."]}, "run_times": {"this_property": ["r²SCAN single point with independent-particle optics (12 atoms, 216 k-points, 108-point k-mesh for the optics, 204 bands, k·p interpolation between the k-points): 2.1 min on 4 vCPUs (AMD EPYC)."]}}